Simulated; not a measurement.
{"formula": "NdGaO3", "space_group": "Pnma", "property": "sound speeds, the Debye temperature, and rough estimates of the thermal conductivity", "method": {"name": "Christoffel's equation for sound, starting from the crystal as relaxed in AM05", "program": "VASP 6.6.1", "run_in": "AM05", "by_quantity": ["Debye temperature, longitudinal speed of sound, transverse speed of sound: AM05, from the elastic constants"], "in_general": "The elastic constants, from strained cells in the ground state's own method, give the speeds and the Debye temperature. Cahill's model gives the conductivity of a glass, and Slack's formula a rough one for the crystal, with no scattering calculated and the anharmonicity guessed from Poisson's ratio. In our test on 51 measured crystals, with r²SCAN's elastic constants, Slack's was typically off by a factor of 2.6, either way. The ground state's own program gives the stresses. Our own scripts fit the elastic constants to them, and apply the published formulas.", "caveats": ["Our PAW files hold the 4f electrons of Nd in the core, as those of a trivalent ion, so its 4f moments and levels are left out unless a method treats that shell by name."]}, "values": {"longitudinal_sound_speed_of_a_polycrystal_in_km/s": 6.15, "shear_sound_speed_of_a_polycrystal_in_km/s": 3.29, "Debye_mean_of_the_sound_speeds_in_km/s": 3.66, "highest_sound_speed_in_any_direction_in_km/s": 6.42, "lowest_sound_speed_in_any_direction_in_km/s": 2.94, "acoustic_impedance_of_a_polycrystal_in_MRayl": 46.3, "Debye_temperature_from_the_elastic_constants_in_K": 482, "least_lattice_thermal_conductivity_at_300_K_by_Cahill's_model_in_W/(m_K)": 1.17, "lattice_thermal_conductivity_at_300_K_by_Slack's_formula_in_W/(m_K)": 6.0}, "structure": {"cell": {"a": 5.544, "b": 7.711, "c": 5.408}, "sites": [["Nd", "4c", 0.0514, 0.25, 0.4868], ["Ga", "4a", 0, 0, 0], ["O", "4c", 0.4792, 0.25, 0.5855], ["O", "8d", 0.2077, 0.5458, 0.7088]], "relaxed_in": "AM05", "starting_structure": "a measured one from the Crystallography Open Database"}, "notes_on_the_results": {"notes": ["Sound, from the elastic constants by VASP's AM05: in a polycrystal 6.15 km/s lengthwise and 3.29 in shear, from a bulk modulus of 176 GPa, a shear modulus of 81.6 GPa and a density of 7.53 g/cm³. Its acoustic impedance is 46.3 MRayl.", "The three waves' speeds in km/s are 5.57, 3.83 and 3.12 along a; 6.07, 3.83 and 3.55 along b; 6.31, 3.55 and 3.12 along c. Over all directions they range from 2.94 to 6.42.", "Debye temperature: 482 K, from a mean speed of 3.66 km/s, which is over the single crystal's directions and weights the slowest waves most.", "Cahill's model gives 1.17 W/(m K) at 300 K for the conductivity that its lattice would have as a glass, which is roughly the least that it could have.", "Slack's formula gives 6 W/(m K) at 300 K, for 20 atoms in the primitive cell and a Grüneisen parameter of 1.77, which is only guessed from Poisson's ratio, 0.30. No scattering of phonons was calculated."]}, "run_times": {"this_calculation": ["The learned potential PET-OMat, finite-difference Hessian to precondition DFT's relaxation, 7 runs (20 atoms): 11 s each on 4 vCPUs (Intel Xeon), summing to 77 s.", "VASP, AM05 relaxation in a fixed cell for the elastic constants, 7 runs (20 atoms, 90 k-points): from 64 s (2 steps) to 3.7 min (3 steps) on 32 vCPUs, summing to 20 min.", "Together these used 11 vCPU-hours."]}}